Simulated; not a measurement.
{"formula": "B4C", "space_group": "Cm", "property": "the elastic constants, and the bulk, shear and Young's moduli, in a hybrid", "method": {"name": "small strains in a hybrid, starting from the crystal as relaxed in PBE0", "program": "dft", "run_in": "PBE0", "as_run": ["The DFT code strained the relaxed crystal in PBE0. Its stresses are corrected for a coarse k-mesh by runs of r²SCAN."], "by_quantity": ["elastic constant C₁₁, elastic constant C₁₂, elastic constant C₁₃, elastic constant C₃₃, elastic constant C₄₄, elastic constant C₆₆: PBE0; in the model cell's axes, which needn't be the real crystal's"], "in_general": "The crystal is strained slightly along each independent direction, in the hybrid that relaxed it and its own magnetic order. Each cell's atoms are relaxed on a coarse k-mesh, and r²SCAN's change of stress on a fine one corrects for that, except in a magnetic or correlated insulator, or where a strain nearly closes r²SCAN's gap. The moduli are Hill's means at 0 K. The DFT code relaxes the crystal and each strained cell's atoms, and gives the stresses. Our own scripts combine them and fit the constants.", "caveats": ["Real boron carbide has mostly B₁₁C icosahedra and C–B–C chains, and is rhombohedral because the C takes different places in different icosahedra. In this ordered monoclinic model it always takes the same."]}, "notes": ["The DFT code strained the relaxed crystal in PBE0. Its stresses are corrected for a coarse k-mesh by runs of r²SCAN."], "structure": {"cell": {"a": 8.73, "b": 5.579, "c": 5.03, "beta": 118.82}, "sites": [["B", "2a", 0, 0, 0], ["B", "2a", 0.1851, 0, 0.6573], ["B", "2a", 0.3832, 0, 0.6313], ["B", "2a", 0.6938, 0, 0.8081], ["B", "4b", 0.0247, 0.1624, 0.3241], ["B", "4b", 0.1326, 0.2565, 0.1184], ["B", "4b", 0.2507, 0.2542, 0.5141], ["B", "4b", 0.3562, 0.1608, 0.3038], ["C", "2a", 0.1963, 0, 0.9951], ["C", "2a", 0.5725, 0, 0.9236], ["C", "2a", 0.8177, 0, 0.7005]], "relaxed_in": "PBE0", "starting_structure": "a calculated one from the Materials Project"}, "values": {"bulk_modulus_in_GPa": 252, "shear_modulus_in_GPa": 215, "Young's_modulus_in_GPa": 502}, "notes_on_the_results": {"notes": ["Elastic constants in GPa (atoms relaxed under strains of about 1%, x along a and y in the plane of a and b): C₁₁ = 530, C₁₂ = 103, C₁₃ = 95.5, C₂₂ = 579, C₂₃ = 93.0, C₃₃ = 589, C₄₄ = 217, C₅₅ = 208, C₆₆ = 201, C₁₅ = −33.7, C₂₅ = 52.0, C₃₅ = 35.7, C₄₆ = 36.6.", "A polycrystal, by Hill's mean: bulk modulus 252 GPa, shear modulus 215 GPa, Young's modulus 502 GPa, Poisson's ratio 0.17.", "Held at the hybrid's lattice and not its own, and with its atoms relaxed, r²SCAN gives a bulk modulus of 254 GPa and a shear modulus of 214 GPa."]}, "run_times": {"this_calculation": ["r²SCAN relaxation in a fixed cell for the elastic constants, 9 runs (15 atoms, 180 k-points): from 7 s (4 steps) to 28 s (6 steps) on 16 vCPUs, summing to 2.8 min.", "PBE0 relaxation in a fixed cell for the elastic constants, 8 runs (15 atoms, 3×3×3 k-mesh): from 14 s (2 steps) to 47 s (3 steps) on 16 vCPUs, summing to 3.8 min.", "r²SCAN single point for the elastic constants, 16 runs (15 atoms): from 2 s (3×3×3 k-mesh) to 22 s (180 k-points) on 4 vCPUs (AMD EPYC), summing to 2.1 min.", "Together these used 1.9 vCPU-hours."]}}